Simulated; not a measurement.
{"series": "A free film of a compound in the phase non-polar orthorhombic (Pbcn) with (111) faces, 5 layers of cations thick, at its crystal's own lattice, with 2 × (H2O taken up) on each face of the cell", "what_changes": "the compound", "about": "These values are gathered from the members' own records, and the series may have further members that aren't given here. A pair of members is compared in the methods that have both. The methods disagree on it if two put it in opposite orders, each by more than any stated margin, and it's otherwise too close to tell if one is within that margin. Signs are counted likewise. A percentage is null where the mean size is within the margin. Agreement between methods doesn't show that they're right.", "quantities": [{"quantity": "the mean surface energy of its two faces, against free H2O at 0 K, in J/m²", "methods_and_checks": ["Single points, in VASP unless another code is named, on r²SCAN+rVV10 structures that the learned potential PET-MAD searched, at 0 K with static nuclei. One-shot HSE06 is HSE06's energy and levels on r²SCAN+rVV10's orbitals, without self-consistency. r²SCAN+rVV10's adsorption energies of water, with no vibrations, against 10 heats measured on oxides' powders: 39% off on average (our mark is 25%), and 10 are too large in size; the changes between them are 59% off (mark 50%), and 26 of 33 go the right way. This missed our marks. r²SCAN+rVV10's adsorption energies of water and ammonia, with no vibrations, against 6 from thermal desorption off single faces of TiO2 and MgO: 24% off on average (our mark is 25%), and 5 are too large in size; the changes between them are 40% off (mark 50%), and 6 of 6 go the right way. This met our marks. r²SCAN+rVV10's surface energies with water, against 7 measured on powders: 62% off on average (our mark is 25%), and 0 are too large in size; the changes between them are 92% off (mark 50%), and 13 of 17 go the right way. This missed our marks. A search with twice the effort, from another seed, found a lower form, by over 0.02 J/m², in 3 of 34 films with an ending or moved ions that keep their phase. The largest gain was 0.09 J/m², or 8% of their mean surface energy. The records give the forms so found, but a film with no such start may have missed as much."], "members": [{"member": "HfO2", "note": "A film that we count as having left this phase is 0.17 J/m² lower in r²SCAN+rVV10. Any faces with which it leaves its phase are passed over, so its faces needn't be those that it has at other thicknesses. The bare film that its change counts from is only metastable, 0.27 J/m² over one that has left the phase, in r²SCAN+rVV10.", "r²SCAN+rVV10": 0.366, "r²SCAN": 0.246, "PBEsol": 0.153, "LDA": 0.079, "one-shot HSE06": 0.246}, {"member": "ZrO2", "note": "A film that we count as having left this phase is 0.24 J/m² lower in r²SCAN+rVV10. ZrO2's free Pbcn crystal isn't quite a minimum in r²SCAN+rVV10. Any faces with which it leaves its phase are passed over, so its faces needn't be those that it has at other thicknesses. The bare film that its change counts from is only metastable, 0.29 J/m² over one that has left the phase, in r²SCAN+rVV10.", "r²SCAN+rVV10": 0.352, "r²SCAN": 0.229, "PBEsol": 0.157, "LDA": 0.103, "one-shot HSE06": 0.22}, {"member": "Hf0.5Zr0.5O2", "note": "A film that we count as having left this phase is 0.22 J/m² lower in r²SCAN+rVV10. Any faces with which it leaves its phase are passed over, so its faces needn't be those that it has at other thicknesses. The bare film that its change counts from is only metastable, 0.29 J/m² over one that has left the phase, in r²SCAN+rVV10.", "r²SCAN+rVV10": 0.352, "r²SCAN": 0.236, "PBEsol": 0.152, "LDA": 0.083, "one-shot HSE06": 0.238}], "agreement": {"margin": 0.02, "all methods": {"on_each_member's_sign": {"agree": 3, "disagree": 0}, "on_each_pair's_order": {"agree": 0, "disagree": 1, "too_close_to_tell": 2}}, "r²SCAN against r²SCAN+rVV10": {"on_each_member's_sign": {"agree": 3, "disagree": 0}, "on_each_pair's_order": {"agree": 0, "disagree": 0, "too_close_to_tell": 3}, "mean_difference": -0.12, "mean_absolute_difference_as_percent_of_the_mean_size": 33.6, "mean_absolute_difference_in_changes_between_members_as_percent_of_their_mean_size": null}, "PBEsol against r²SCAN+rVV10": {"on_each_member's_sign": {"agree": 3, "disagree": 0}, "on_each_pair's_order": {"agree": 0, "disagree": 0, "too_close_to_tell": 3}, "mean_difference": -0.203, "mean_absolute_difference_as_percent_of_the_mean_size": 56.8, "mean_absolute_difference_in_changes_between_members_as_percent_of_their_mean_size": null}, "LDA against r²SCAN+rVV10": {"on_each_member's_sign": {"agree": 3, "disagree": 0}, "on_each_pair's_order": {"agree": 0, "disagree": 0, "too_close_to_tell": 3}, "mean_difference": -0.268, "mean_absolute_difference_as_percent_of_the_mean_size": 75.2, "mean_absolute_difference_in_changes_between_members_as_percent_of_their_mean_size": null}, "one-shot HSE06 against r²SCAN+rVV10": {"on_each_member's_sign": {"agree": 3, "disagree": 0}, "on_each_pair's_order": {"agree": 0, "disagree": 0, "too_close_to_tell": 3}, "mean_difference": -0.122, "mean_absolute_difference_as_percent_of_the_mean_size": 34.2, "mean_absolute_difference_in_changes_between_members_as_percent_of_their_mean_size": null}}}, {"quantity": "the film's energy over the compound's usual crystal, against free H2O at 0 K, in meV per cation", "methods_and_checks": ["Single points, in VASP unless another code is named, on r²SCAN+rVV10 structures that the learned potential PET-MAD searched, at 0 K with static nuclei. One-shot HSE06 is HSE06's energy and levels on r²SCAN+rVV10's orbitals, without self-consistency. r²SCAN+rVV10's adsorption energies of water, with no vibrations, against 10 heats measured on oxides' powders: 39% off on average (our mark is 25%), and 10 are too large in size; the changes between them are 59% off (mark 50%), and 26 of 33 go the right way. This missed our marks. r²SCAN+rVV10's adsorption energies of water and ammonia, with no vibrations, against 6 from thermal desorption off single faces of TiO2 and MgO: 24% off on average (our mark is 25%), and 5 are too large in size; the changes between them are 40% off (mark 50%), and 6 of 6 go the right way. This met our marks. r²SCAN+rVV10's surface energies with water, against 7 measured on powders: 62% off on average (our mark is 25%), and 0 are too large in size; the changes between them are 92% off (mark 50%), and 13 of 17 go the right way. This missed our marks. A search with twice the effort, from another seed, found a lower form, by over 0.02 J/m², in 3 of 34 films with an ending or moved ions that keep their phase. The largest gain was 0.09 J/m², or 8% of their mean surface energy. The records give the forms so found, but a film with no such start may have missed as much."], "members": [{"member": "HfO2", "note": "A film that we count as having left this phase is 0.17 J/m² lower in r²SCAN+rVV10. Any faces with which it leaves its phase are passed over, so its faces needn't be those that it has at other thicknesses. The bare film that its change counts from is only metastable, 0.27 J/m² over one that has left the phase, in r²SCAN+rVV10.", "r²SCAN+rVV10": 230.2, "r²SCAN": 166.7, "PBEsol": 179.0, "LDA": 208.5, "one-shot HSE06": 139.3}, {"member": "ZrO2", "note": "A film that we count as having left this phase is 0.24 J/m² lower in r²SCAN+rVV10. ZrO2's free Pbcn crystal isn't quite a minimum in r²SCAN+rVV10. Any faces with which it leaves its phase are passed over, so its faces needn't be those that it has at other thicknesses. The bare film that its change counts from is only metastable, 0.29 J/m² over one that has left the phase, in r²SCAN+rVV10.", "r²SCAN+rVV10": 248.5, "r²SCAN": 194.9, "PBEsol": 206.6, "LDA": 229.0, "one-shot HSE06": 174.8}, {"member": "Hf0.5Zr0.5O2", "note": "A film that we count as having left this phase is 0.22 J/m² lower in r²SCAN+rVV10. Any faces with which it leaves its phase are passed over, so its faces needn't be those that it has at other thicknesses. The bare film that its change counts from is only metastable, 0.29 J/m² over one that has left the phase, in r²SCAN+rVV10.", "r²SCAN+rVV10": 238.3, "r²SCAN": 178.7, "PBEsol": 192.0, "LDA": 219.5, "one-shot HSE06": 154.1}], "agreement": {"margin": 3.0, "all methods": {"on_each_member's_sign": {"agree": 3, "disagree": 0}, "on_each_pair's_order": {"agree": 3, "disagree": 0}}, "r²SCAN against r²SCAN+rVV10": {"on_each_member's_sign": {"agree": 3, "disagree": 0}, "on_each_pair's_order": {"agree": 3, "disagree": 0}, "mean_difference": -58.9, "mean_absolute_difference_as_percent_of_the_mean_size": 24.6, "mean_absolute_difference_in_changes_between_members_as_percent_of_their_mean_size": 54.1}, "PBEsol against r²SCAN+rVV10": {"on_each_member's_sign": {"agree": 3, "disagree": 0}, "on_each_pair's_order": {"agree": 3, "disagree": 0}, "mean_difference": -46.5, "mean_absolute_difference_as_percent_of_the_mean_size": 19.4, "mean_absolute_difference_in_changes_between_members_as_percent_of_their_mean_size": 50.8}, "LDA against r²SCAN+rVV10": {"on_each_member's_sign": {"agree": 3, "disagree": 0}, "on_each_pair's_order": {"agree": 3, "disagree": 0}, "mean_difference": -20.0, "mean_absolute_difference_as_percent_of_the_mean_size": 8.4, "mean_absolute_difference_in_changes_between_members_as_percent_of_their_mean_size": 15.8}, "one-shot HSE06 against r²SCAN+rVV10": {"on_each_member's_sign": {"agree": 3, "disagree": 0}, "on_each_pair's_order": {"agree": 3, "disagree": 0}, "mean_difference": -82.9, "mean_absolute_difference_as_percent_of_the_mean_size": 34.7, "mean_absolute_difference_in_changes_between_members_as_percent_of_their_mean_size": 94.0}}}, {"quantity": "the film's gap, in eV", "methods_and_checks": ["Single points, in VASP unless another code is named, on r²SCAN+rVV10 structures that the learned potential PET-MAD searched, at 0 K with static nuclei. One-shot HSE06 is HSE06's energy and levels on r²SCAN+rVV10's orbitals, without self-consistency. The crystals' ionisation energies in HSE06, one-shot or self-consistent, against 9 from photoemission on oxides and GaN: 7% off on average (our mark is 10%), and 3 are too large in size; the changes between them are 71% off (mark 50%), and 24 of 27 go the right way. This missed our marks. A search with twice the effort, from another seed, found a lower form, by over 0.02 J/m², in 3 of 34 films with an ending or moved ions that keep their phase. The largest gain was 0.09 J/m², or 8% of their mean surface energy. The records give the forms so found, but a film with no such start may have missed as much. With hydrogen on the faces, the levels depend on which of several nearly tied arrangements is lowest. In 33 of our first 94 watered films with several forms, those within 0.1 eV of each other differed by over 0.5 eV in the vacuum's step, and by up to 1.9 eV, or 30% of an ionisation energy. One-shot gaps are wider than self-consistent ones by 10% in TiO2, 32% in CeO2, and within 5% of them in our other compounds that had both."], "members": [{"member": "HfO2", "note": "A film that we count as having left this phase is 0.17 J/m² lower in r²SCAN+rVV10. Any faces with which it leaves its phase are passed over, so its faces needn't be those that it has at other thicknesses. The bare film that its change counts from is only metastable, 0.27 J/m² over one that has left the phase, in r²SCAN+rVV10.", "r²SCAN+rVV10": 5.22, "one-shot HSE06": 6.45}, {"member": "ZrO2", "note": "A film that we count as having left this phase is 0.24 J/m² lower in r²SCAN+rVV10. ZrO2's free Pbcn crystal isn't quite a minimum in r²SCAN+rVV10. Any faces with which it leaves its phase are passed over, so its faces needn't be those that it has at other thicknesses. The bare film that its change counts from is only metastable, 0.29 J/m² over one that has left the phase, in r²SCAN+rVV10.", "r²SCAN+rVV10": 4.89, "one-shot HSE06": 6.12}, {"member": "Hf0.5Zr0.5O2", "note": "A film that we count as having left this phase is 0.22 J/m² lower in r²SCAN+rVV10. Any faces with which it leaves its phase are passed over, so its faces needn't be those that it has at other thicknesses. The bare film that its change counts from is only metastable, 0.29 J/m² over one that has left the phase, in r²SCAN+rVV10.", "r²SCAN+rVV10": 4.96, "one-shot HSE06": 6.18}], "agreement": {"margin": 0.05, "one-shot HSE06 against r²SCAN+rVV10": {"on_each_member's_sign": {"agree": 3, "disagree": 0}, "on_each_pair's_order": {"agree": 3, "disagree": 0}, "mean_difference": 1.23, "mean_absolute_difference_as_percent_of_the_mean_size": 24.4, "mean_absolute_difference_in_changes_between_members_as_percent_of_their_mean_size": 3.0}}}, {"quantity": "the crystal's ionisation energy through the film's faces, as their mean, in eV", "methods_and_checks": ["Single points, in VASP unless another code is named, on r²SCAN+rVV10 structures that the learned potential PET-MAD searched, at 0 K with static nuclei. One-shot HSE06 is HSE06's energy and levels on r²SCAN+rVV10's orbitals, without self-consistency. The crystals' ionisation energies in HSE06, one-shot or self-consistent, against 9 from photoemission on oxides and GaN: 7% off on average (our mark is 10%), and 3 are too large in size; the changes between them are 71% off (mark 50%), and 24 of 27 go the right way. This missed our marks. A search with twice the effort, from another seed, found a lower form, by over 0.02 J/m², in 3 of 34 films with an ending or moved ions that keep their phase. The largest gain was 0.09 J/m², or 8% of their mean surface energy. The records give the forms so found, but a film with no such start may have missed as much. With hydrogen on the faces, the levels depend on which of several nearly tied arrangements is lowest. In 33 of our first 94 watered films with several forms, those within 0.1 eV of each other differed by over 0.5 eV in the vacuum's step, and by up to 1.9 eV, or 30% of an ionisation energy. One-shot gaps are wider than self-consistent ones by 10% in TiO2, 32% in CeO2, and within 5% of them in our other compounds that had both."], "members": [{"member": "HfO2", "note": "A film that we count as having left this phase is 0.17 J/m² lower in r²SCAN+rVV10. Any faces with which it leaves its phase are passed over, so its faces needn't be those that it has at other thicknesses. The bare film that its change counts from is only metastable, 0.27 J/m² over one that has left the phase, in r²SCAN+rVV10.", "r²SCAN+rVV10": 7.76, "one-shot HSE06": 8.5}, {"member": "ZrO2", "note": "A film that we count as having left this phase is 0.24 J/m² lower in r²SCAN+rVV10. ZrO2's free Pbcn crystal isn't quite a minimum in r²SCAN+rVV10. Any faces with which it leaves its phase are passed over, so its faces needn't be those that it has at other thicknesses. The bare film that its change counts from is only metastable, 0.29 J/m² over one that has left the phase, in r²SCAN+rVV10.", "r²SCAN+rVV10": 7.61, "one-shot HSE06": 8.36}, {"member": "Hf0.5Zr0.5O2", "note": "A film that we count as having left this phase is 0.22 J/m² lower in r²SCAN+rVV10. Any faces with which it leaves its phase are passed over, so its faces needn't be those that it has at other thicknesses. The bare film that its change counts from is only metastable, 0.29 J/m² over one that has left the phase, in r²SCAN+rVV10.", "r²SCAN+rVV10": 7.72, "one-shot HSE06": 8.48}], "agreement": {"margin": 0.05, "one-shot HSE06 against r²SCAN+rVV10": {"on_each_member's_sign": {"agree": 3, "disagree": 0}, "on_each_pair's_order": {"agree": 2, "disagree": 0, "too_close_to_tell": 1}, "mean_difference": 0.75, "mean_absolute_difference_as_percent_of_the_mean_size": 9.7, "mean_absolute_difference_in_changes_between_members_as_percent_of_their_mean_size": 13.3}}}, {"quantity": "the energy of the change from the bare film, against free H2O at 0 K, in eV for each (H2O taken up)", "methods_and_checks": ["Single points, in VASP unless another code is named, on r²SCAN+rVV10 structures that the learned potential PET-MAD searched, at 0 K with static nuclei. One-shot HSE06 is HSE06's energy and levels on r²SCAN+rVV10's orbitals, without self-consistency. r²SCAN+rVV10's adsorption energies of water, with no vibrations, against 10 heats measured on oxides' powders: 39% off on average (our mark is 25%), and 10 are too large in size; the changes between them are 59% off (mark 50%), and 26 of 33 go the right way. This missed our marks. r²SCAN+rVV10's adsorption energies of water and ammonia, with no vibrations, against 6 from thermal desorption off single faces of TiO2 and MgO: 24% off on average (our mark is 25%), and 5 are too large in size; the changes between them are 40% off (mark 50%), and 6 of 6 go the right way. This met our marks. r²SCAN+rVV10's surface energies with water, against 7 measured on powders: 62% off on average (our mark is 25%), and 0 are too large in size; the changes between them are 92% off (mark 50%), and 13 of 17 go the right way. This missed our marks. A search with twice the effort, from another seed, found a lower form, by over 0.02 J/m², in 3 of 34 films with an ending or moved ions that keep their phase. The largest gain was 0.09 J/m², or 8% of their mean surface energy. The records give the forms so found, but a film with no such start may have missed as much."], "members": [{"member": "HfO2", "note": "A film that we count as having left this phase is 0.17 J/m² lower in r²SCAN+rVV10. Any faces with which it leaves its phase are passed over, so its faces needn't be those that it has at other thicknesses. The bare film that its change counts from is only metastable, 0.27 J/m² over one that has left the phase, in r²SCAN+rVV10.", "r²SCAN+rVV10": -2.014, "r²SCAN": -1.864, "PBEsol": -1.83, "LDA": -2.242, "one-shot HSE06": -1.665}, {"member": "ZrO2", "note": "A film that we count as having left this phase is 0.24 J/m² lower in r²SCAN+rVV10. ZrO2's free Pbcn crystal isn't quite a minimum in r²SCAN+rVV10. Any faces with which it leaves its phase are passed over, so its faces needn't be those that it has at other thicknesses. The bare film that its change counts from is only metastable, 0.29 J/m² over one that has left the phase, in r²SCAN+rVV10.", "r²SCAN+rVV10": -1.778, "r²SCAN": -1.645, "PBEsol": -1.631, "LDA": -2.032, "one-shot HSE06": -1.504}, {"member": "Hf0.5Zr0.5O2", "note": "A film that we count as having left this phase is 0.22 J/m² lower in r²SCAN+rVV10. Any faces with which it leaves its phase are passed over, so its faces needn't be those that it has at other thicknesses. The bare film that its change counts from is only metastable, 0.29 J/m² over one that has left the phase, in r²SCAN+rVV10.", "r²SCAN+rVV10": -1.903, "r²SCAN": -1.759, "PBEsol": -1.734, "LDA": -2.143, "one-shot HSE06": -1.585}], "agreement": {"margin": 0.03, "all methods": {"on_each_member's_sign": {"agree": 3, "disagree": 0}, "on_each_pair's_order": {"agree": 3, "disagree": 0}}, "r²SCAN against r²SCAN+rVV10": {"on_each_member's_sign": {"agree": 3, "disagree": 0}, "on_each_pair's_order": {"agree": 3, "disagree": 0}, "mean_difference": 0.142, "mean_absolute_difference_as_percent_of_the_mean_size": 7.5, "mean_absolute_difference_in_changes_between_members_as_percent_of_their_mean_size": 7.2}, "PBEsol against r²SCAN+rVV10": {"on_each_member's_sign": {"agree": 3, "disagree": 0}, "on_each_pair's_order": {"agree": 3, "disagree": 0}, "mean_difference": 0.167, "mean_absolute_difference_as_percent_of_the_mean_size": 8.8, "mean_absolute_difference_in_changes_between_members_as_percent_of_their_mean_size": 15.7}, "LDA against r²SCAN+rVV10": {"on_each_member's_sign": {"agree": 3, "disagree": 0}, "on_each_pair's_order": {"agree": 3, "disagree": 0}, "mean_difference": -0.241, "mean_absolute_difference_as_percent_of_the_mean_size": 12.7, "mean_absolute_difference_in_changes_between_members_as_percent_of_their_mean_size": 11.0}, "one-shot HSE06 against r²SCAN+rVV10": {"on_each_member's_sign": {"agree": 3, "disagree": 0}, "on_each_pair's_order": {"agree": 3, "disagree": 0}, "mean_difference": 0.314, "mean_absolute_difference_as_percent_of_the_mean_size": 16.5, "mean_absolute_difference_in_changes_between_members_as_percent_of_their_mean_size": 31.8}}}, {"quantity": "the mean surface stress, in N/m", "methods_and_checks": ["Single points, in VASP unless another code is named, on r²SCAN+rVV10 structures that the learned potential PET-MAD searched, at 0 K with static nuclei. One-shot HSE06 is HSE06's energy and levels on r²SCAN+rVV10's orbitals, without self-consistency. It hasn't been checked against measurements. A search with twice the effort, from another seed, found a lower form, by over 0.02 J/m², in 3 of 34 films with an ending or moved ions that keep their phase. The largest gain was 0.09 J/m², or 8% of their mean surface energy. The records give the forms so found, but a film with no such start may have missed as much."], "members": [{"member": "HfO2", "note": "A film that we count as having left this phase is 0.17 J/m² lower in r²SCAN+rVV10. Any faces with which it leaves its phase are passed over, so its faces needn't be those that it has at other thicknesses. The bare film that its change counts from is only metastable, 0.27 J/m² over one that has left the phase, in r²SCAN+rVV10.", "r²SCAN+rVV10": 1.13}, {"member": "ZrO2", "note": "A film that we count as having left this phase is 0.24 J/m² lower in r²SCAN+rVV10. ZrO2's free Pbcn crystal isn't quite a minimum in r²SCAN+rVV10. Any faces with which it leaves its phase are passed over, so its faces needn't be those that it has at other thicknesses. The bare film that its change counts from is only metastable, 0.29 J/m² over one that has left the phase, in r²SCAN+rVV10.", "r²SCAN+rVV10": 0.63}, {"member": "Hf0.5Zr0.5O2", "note": "A film that we count as having left this phase is 0.22 J/m² lower in r²SCAN+rVV10. Any faces with which it leaves its phase are passed over, so its faces needn't be those that it has at other thicknesses. The bare film that its change counts from is only metastable, 0.29 J/m² over one that has left the phase, in r²SCAN+rVV10.", "r²SCAN+rVV10": 1.02}]}]}